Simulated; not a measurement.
{"material": "ScPd₂Ga on β-Ga₂O₃(001)", "family": "contacts to zinc oxide and gallium oxide", "design": {"semiconductor": "beta-Ga2O3", "face": "(001)", "contact": "ScPd2Ga"}, "name": "ScPd₂Ga on β-Ga₂O₃(001)", "semiconductor": "beta-Ga2O3", "semiconductor_face": "(001)", "contact": "ScPd2Ga", "contact_structure": "relaxed from COD 1523491", "contact_space_group": "Fm-3m", "spin": "none, so any magnetic order is left out", "terminating_element": null, "segregated_element": null, "method": "Periodic cells of alternating semiconductor and contact, each with two interfaces and its own orientation of the contact, which takes the strain. The learned potential PET-MAD chose each cell's endings and arrangement. The DFT code then relaxed all but the semiconductor's middle in r²SCAN (PAW, 480 eV). A barrier joins r²SCAN's Fermi level to the bulk's HSE06 band edges through the electrostatic potential in that middle. It and the interface energy are means of the cell's two interfaces. The interface energy is against the bulk semiconductor and the strained contact, whose strain energy is the learned potential's, at the chemical potentials given, which are in the middle of any range that is left free, and against the pure element for any added atoms. That with no reservoir has each cell at the potentials that favour it least, of those that the two crystals allow. A relaxation has settled once its forces are under 0.12 eV/Å and the next step promises under 0.03 eV, or once they are under 0.35 eV/Å and two steps have gained under 0.03 eV.", "check_against_measurements": {"summary": "This method failed its comparison with measurements on such contacts. Against published electron barriers of 28 contacts on ZnO and β-Ga₂O₃, it was 0.57 eV off (root mean square), and 0.28 eV too low on average. The difference between two contacts was 0.75 eV off, which is worse than the 0.25 eV of predicting none, as it makes barriers vary with the metal far more than measured ones do. Compounds and interface energies are unchecked. That comparison came before the search was made to favour stoichiometric faces, and a rerun of most of its cases was still worse than predicting none. The calculated gaps of ZnO and β-Ga₂O₃ are only 2.50 and 4.19 eV, against a measured 3.35 (as quoted in Allen's thesis, University of Canterbury, 2008) and 4.88 (as quoted by Mock et al., Physical Review B 96, 245205, 2017), so hole barriers are probably too low. So these values are this method's, and aren't known to be a real contact's.", "properties": {}}, "notes": ["every interface is clean and at 0 K; the search lets the outer 3 to 4 Å of each crystal mix, which for a reactive metal can take up most or all of the contact, as that may be only 11 Å thick", "the search is short and can miss the lowest arrangement, and the barriers have no image lowering or band bending", "the k-mesh is shifted to leave out the zone's centre, so states at a band's very edge aren't sampled; a negative barrier means that the Fermi level lies in the band, and its size is rough", "in choosing the cells, any more or less O than a stoichiometric face has was priced at whichever end of the semiconductor's range of chemical potentials favours it least"], "caution": "Some of these results are doubtful; see the notes after them.", "electron_barrier_eV": -0.03, "hole_barrier_eV": 4.22, "hse06_band_gap_eV": 4.19, "interface_energy_J_per_m2": -0.57, "interface_energy_with_no_reservoir_J_per_m2": 1.28, "values_are": "means over the cells", "cells_without_a_result": 0, "barrier_standard_error_eV": 0.27, "barrier_standard_error_is": "from the 0.27 eV by which such a contact's cells usually scatter", "chemical_potentials_against_the_elements_eV": {"Ga": -1.2, "O": -2.68, "Sc": -1.2, "Pd": -0.6}, "cells": [{"contact_face": "(100)", "contact_strains_percent": [-3.3, -4.1], "area_angstrom2": 74.5, "formula": "Ga81O101Pd32Sc22", "electron_barrier_eV": -0.03, "hole_barrier_eV": 4.22, "interface_energy_J_per_m2": -0.57, "rough_electron_barriers_at_the_semiconductors_upper_and_lower_faces_from_the_field_in_its_middle_eV": [0.23, -0.3], "k_mesh": [4, 2, 1], "largest_force_eV_per_angstrom": 0.276, "relaxation_settled": true, "thickest_mixed_layer_angstrom": 3.5, "contact_atoms": 71, "contact_atoms_over_3.6_angstrom_from_the_semiconductors": 44, "structure_from_the_learned_potential": {"lattice_angstrom": [[-6.077, 0.0, 0.0], [0.0, -12.256, 0.0], [-2.535, -4.166, 39.247]], "species": ["Pd", "Pd", "Pd", "Pd", "Pd", "Pd", "Pd", "Pd", "Ga", "Ga", "Ga", "Sc", "Sc", "Sc", "Sc", "Sc", "O", "O", "O", "O", "O", "O", "O", "O", "O", "O", "Ga", "Ga", "Ga", "O", "Ga", "O", "Ga", "Ga", "Ga", "Ga", "O", "O", "O", "O", "O", "O", "O", "O", "Ga", "Ga", "Ga", "Ga", "O", "O", "O", "O", "Ga", "Ga", "Ga", "Ga", "O", "O", "O", "O", "O", "O", "O", "O", "Ga", "Ga", "Ga", "Ga", "O", "O", "O", "O", "Ga", "Ga", "Ga", "Ga", "O", "O", "O", "O", "O", "O", "O", "O", "Ga", "Ga", "Ga", "Ga", "O", "O", "O", "O", "Ga", "Ga", "Ga", "Ga", "O", "O", "O", "O", "O", "O", "O", "O", "Ga", "Ga", "Ga", "Ga", "O", "O", "O", "O", "Ga", "Ga", "Ga", "Ga", "O", "O", "O", "O", "O", "O", "O", "O", "Ga", "Ga", "Ga", "Ga", "O", "O", "O", "O", "Ga", "Ga", "Ga", "Ga", "O", "O", "O", "O", "O", "O", "O", "O", "Ga", "Ga", "Ga", "Ga", "O", "O", "O", "O", "Ga", "Ga", "Ga", "Ga", "O", "O", "O", "O", "O", "O", "O", "O", "Ga", "Ga", "Ga", "Sc", "Ga", "O", "O", "O", "Ga", "O", "Ga", "Sc", "O", "O", "O", "O", "O", "Sc", "Sc", "Sc", "Ga", "Ga", "Ga", "Ga", "Pd", "Pd", "Pd", "Pd", "Pd", "Pd", "Pd", "Pd", "Sc", "Sc", "Sc", "Sc", "Ga", "Ga", "Ga", "Ga", "Pd", "Pd", "Pd", "Pd", "Pd", "Pd", "Pd", "Pd", "Sc", "Sc", "Sc", "Sc", "Ga", "Ga", "Ga", "Ga", "Pd", "Pd", "Pd", "Pd", "Pd", "Pd", "Pd", "Pd", "Sc", "Sc", "Sc", "Sc", "Ga", "Ga", "Ga", "Ga"], "cartesian_positions_angstrom": [[-4.902, -9.166, -14.913], [-1.894, -2.641, -14.895], [-1.97, -9.012, -14.89], [-4.91, -2.706, -14.891], [-5.101, -12.189, -14.91], [-1.762, -5.914, -14.558], [-4.758, -5.569, -14.43], [-2.444, -11.838, -14.323], [-0.39, -10.63, -13.576], [-3.462, -7.434, -13.557], [-0.399, -4.101, -13.428], [-0.193, -7.346, -12.473], [-3.188, -4.518, -12.425], [-4.448, -1.032, -12.459], [-1.462, -1.103, -12.38], [-3.181, -10.005, -12.351], [-4.576, -8.506, -11.83], [-1.613, -8.658, -11.815], [-3.021, -2.344, -11.765], [-5.963, -2.047, -11.692], [-3.055, -5.866, -10.88], [-4.463, -12.046, -10.864], [-0.036, -6.263, -10.77], [-1.545, -12.165, -10.75], [-4.542, -3.879, -10.068], [-3.079, -9.97, -10.059], [-4.619, -8.92, -10.021], [-6.045, -2.842, -10.034], [-1.516, -8.968, -10.005], [-1.484, -3.853, -10.0], [-3.015, -2.854, -9.935], [-0.009, -9.974, -9.831], [-1.54, -5.768, -9.622], [-4.572, -5.778, -9.624], [-6.054, -11.873, -9.613], [-3.028, -11.861, -9.509], [-6.049, -1.444, -8.843], [-1.562, -7.585, -8.828], [-4.534, -7.571, -8.822], [-3.048, -1.453, -8.806], [-3.037, -5.513, -8.192], [-6.076, -5.527, -8.194], [-4.548, -11.647, -8.174], [-1.529, -11.648, -8.148], [-3.037, -7.382, -7.395], [-0.003, -7.372, -7.38], [-4.562, -1.269, -7.382], [-1.514, -1.258, -7.376], [-3.039, -9.33, -7.231], [-4.557, -3.211, -7.244], [-1.519, -3.198, -7.226], [-0.001, -9.303, -7.167], [-0.001, -4.204, -6.836], [-3.036, -4.203, -6.828], [-4.561, -10.312, -6.819], [-1.518, -10.309, -6.81], [-4.553, -7.028, -6.273], [-3.042, -0.92, -6.271], [-1.524, -7.026, -6.271], [0.003, -0.913, -6.273], [-4.556, -10.772, -5.064], [-3.039, -4.634, -5.067], [-1.521, -10.773, -5.059], [-0.0, -4.634, -5.071], [-4.557, -7.505, -4.484], [-3.038, -1.377, -4.484], [-1.519, -7.505, -4.484], [0.0, -1.377, -4.484], [-4.557, -2.371, -4.196], [-3.038, -8.498, -4.196], [-1.519, -2.371, -4.196], [0.0, -8.498, -4.196], [-4.557, -4.28, -3.866], [-3.038, -10.408, -3.866], [-1.519, -4.28, -3.866], [0.0, -10.408, -3.866], [-4.557, -6.171, -3.178], [-3.038, -0.043, -3.178], [-1.519, -6.171, -3.178], [0.0, -0.043, -3.178], [-4.557, -10.242, -2.462], [-3.038, -4.115, -2.462], [-1.519, -10.242, -2.462], [0.0, -4.115, -2.462], [-4.557, -12.133, -1.775], [-3.038, -6.005, -1.775], [-1.519, -12.133, -1.775], [0.0, -6.005, -1.775], [-4.557, -1.787, -1.445], [-3.038, -7.915, -1.445], [-1.519, -1.787, -1.445], [0.0, -7.915, -1.445], [-4.557, -8.908, -1.156], [-3.038, -2.78, -1.156], [-1.519, -8.908, -1.156], [0.0, -2.78, -1.156], [-4.557, -5.652, -0.616], [-3.038, -11.78, -0.616], [-1.519, -5.652, -0.616], [0.0, -11.78, -0.616], [-4.557, -9.376, 0.616], [-3.038, -3.248, 0.616], [-1.519, -9.376, 0.616], [0.0, -3.248, 0.616], [-4.557, -6.119, 1.156], [-3.038, -12.247, 1.156], [-1.519, -6.119, 1.156], [0.0, -12.247, 1.156], [-4.557, -0.985, 1.445], [-3.038, -7.113, 1.445], [-1.519, -0.985, 1.445], [0.0, -7.113, 1.445], [-4.557, -2.894, 1.775], [-3.038, -9.022, 1.775], [-1.519, -2.894, 1.775], [0.0, -9.022, 1.775], [-4.557, -4.785, 2.462], [-3.038, -10.913, 2.462], [-1.519, -4.785, 2.462], [0.0, -10.913, 2.462], [-4.557, -8.857, 3.178], [-3.038, -2.729, 3.178], [-1.519, -8.857, 3.178], [0.0, -2.729, 3.178], [-4.557, -10.747, 3.866], [-3.038, -4.619, 3.866], [-1.519, -10.747, 3.866], [0.0, -4.619, 3.866], [-4.557, -0.401, 4.196], [-3.038, -6.529, 4.196], [-1.519, -0.401, 4.196], [0.0, -6.529, 4.196], [-4.557, -7.522, 4.484], [-3.038, -1.394, 4.484], [-1.519, -7.522, 4.484], [0.0, -1.394, 4.484], [-4.549, -4.337, 5.108], [-3.048, -10.347, 5.032], [-1.524, -4.239, 5.048], [0.005, -10.349, 5.026], [-4.553, -7.837, 6.307], [-3.003, -1.894, 6.268], [-1.517, -7.961, 6.258], [-0.033, -1.897, 6.287], [-1.528, -4.621, 6.79], [0.006, -10.828, 6.776], [-3.065, -10.83, 6.784], [-4.547, -4.798, 6.873], [-1.531, -11.78, 7.072], [-4.567, -11.849, 7.06], [-0.067, -5.654, 7.312], [-2.965, -5.663, 7.402], [-4.543, -1.464, 7.368], [-3.024, -7.666, 7.43], [-1.545, -1.371, 7.432], [-6.083, -7.653, 7.444], [-4.508, -3.37, 8.117], [-6.028, -9.528, 8.095], [-3.089, -9.521, 8.111], [-1.579, -3.537, 8.388], [-1.52, -7.574, 8.758], [-0.094, -1.277, 8.788], [-3.062, -1.309, 8.782], [-4.564, -7.373, 8.941], [-5.973, -3.135, 9.307], [-1.538, -9.401, 9.508], [-4.545, -9.386, 9.52], [-1.622, -5.77, 9.538], [-3.136, -3.036, 9.687], [-1.547, -11.286, 9.846], [-4.51, -11.305, 9.877], [-6.023, -4.862, 10.039], [-6.064, 0.026, 10.282], [-3.197, -4.844, 10.424], [-4.733, -6.174, 10.448], [-2.996, -0.156, 10.47], [-6.069, -9.115, 10.646], [-4.774, -2.479, 10.697], [-3.043, -9.094, 10.722], [-1.962, -2.209, 11.079], [-1.506, -6.673, 11.42], [0.053, -2.224, 12.243], [-0.337, -8.145, 12.265], [-2.768, -5.574, 12.47], [-3.179, -9.048, 12.59], [-0.009, -11.643, 12.826], [-2.833, -2.328, 12.882], [-5.785, -5.42, 13.014], [-4.371, -7.229, 14.034], [-1.342, -3.915, 14.23], [-1.462, -10.001, 14.175], [-4.427, -0.837, 14.19], [-4.401, -3.77, 14.234], [-4.577, -10.122, 14.282], [-1.417, -0.871, 14.416], [-1.333, -6.933, 14.59], [-5.822, -5.43, 16.033], [-2.936, -2.417, 16.021], [-5.986, -11.589, 15.976], [-2.982, -8.54, 15.949], [-5.943, -2.372, 15.962], [-2.961, -11.566, 15.918], [-5.968, -8.567, 15.968], [-2.912, -5.431, 15.978], [-1.351, -3.908, 17.656], [-4.448, -0.834, 17.632], [-1.444, -10.071, 17.608], [-4.417, -7.049, 17.703], [-1.428, -0.842, 17.636], [-4.462, -10.081, 17.635], [-1.374, -7.022, 17.633], [-4.424, -3.87, 17.784], [-2.882, -5.506, 19.333], [-5.989, -2.285, 19.398], [-2.935, -11.574, 19.39], [-5.969, -8.574, 19.363], [-2.919, -2.322, 19.392], [-5.986, -11.568, 19.395], [-2.911, -8.556, 19.365], [-5.96, -5.497, 19.342], [-4.448, -3.953, 20.918], [-1.455, -0.798, 21.216], [-4.441, -10.023, 21.122], [-1.365, -7.042, 21.078], [-4.471, -0.748, 21.167], [-1.435, -10.052, 21.124], [-4.426, -7.055, 21.075], [-1.416, -3.912, 21.005], [-5.908, -5.372, 22.687], [-3.042, -2.501, 22.707], [-5.975, -11.459, 22.825], [-2.891, -8.543, 22.826], [-5.999, -2.41, 22.656], [-2.892, -11.584, 22.958], [-5.922, -8.47, 22.854], [-2.911, -5.5, 22.611]]}, "structure_relaxed_in_r2scan": {"lattice_angstrom": [[-6.077, 0.0, 0.0], [0.0, -12.256, 0.0], [-2.503, -4.212, 39.396]], "species": ["Pd", "Pd", "Pd", "Pd", "Pd", "Pd", "Pd", "Pd", "Ga", "Ga", "Ga", "Sc", "Sc", "Sc", "Sc", "Sc", "O", "O", "O", "O", "O", "O", "O", "O", "O", "O", "Ga", "Ga", "Ga", "O", "Ga", "O", "Ga", "Ga", "Ga", "Ga", "O", "O", "O", "O", "O", "O", "O", "O", "Ga", "Ga", "Ga", "Ga", "O", "O", "O", "O", "Ga", "Ga", "Ga", "Ga", "O", "O", "O", "O", "O", "O", "O", "O", "Ga", "Ga", "Ga", "Ga", "O", "O", "O", "O", "Ga", "Ga", "Ga", "Ga", "O", "O", "O", "O", "O", "O", "O", "O", "Ga", "Ga", "Ga", "Ga", "O", "O", "O", "O", "Ga", "Ga", "Ga", "Ga", "O", "O", "O", "O", "O", "O", "O", "O", "Ga", "Ga", "Ga", "Ga", "O", "O", "O", "O", "Ga", "Ga", "Ga", "Ga", "O", "O", "O", "O", "O", "O", "O", "O", "Ga", "Ga", "Ga", "Ga", "O", "O", "O", "O", "Ga", "Ga", "Ga", "Ga", "O", "O", "O", "O", "O", "O", "O", "O", "Ga", "Ga", "Ga", "Ga", "O", "O", "O", "O", "Ga", "Ga", "Ga", "Ga", "O", "O", "O", "O", "O", "O", "O", "O", "Ga", "Ga", "Ga", "Sc", "Ga", "O", "O", "O", "Ga", "O", "Ga", "Sc", "O", "O", "O", "O", "O", "Sc", "Sc", "Sc", "Ga", "Ga", "Ga", "Ga", "Pd", "Pd", "Pd", "Pd", "Pd", "Pd", "Pd", "Pd", "Sc", "Sc", "Sc", "Sc", "Ga", "Ga", "Ga", "Ga", "Pd", "Pd", "Pd", "Pd", "Pd", "Pd", "Pd", "Pd", "Sc", "Sc", "Sc", "Sc", "Ga", "Ga", "Ga", "Ga", "Pd", "Pd", "Pd", "Pd", "Pd", "Pd", "Pd", "Pd", "Sc", "Sc", "Sc", "Sc", "Ga", "Ga", "Ga", "Ga"], "cartesian_positions_angstrom": [[-4.947, -9.1, -15.003], [-1.864, -2.45, -14.917], [-2.019, -8.956, -15.035], [-4.889, -2.566, -14.864], [-5.162, -12.092, -14.873], [-1.752, -5.919, -14.703], [-4.678, -5.322, -14.444], [-2.51, -11.804, -14.338], [-0.482, -10.542, -13.674], [-3.547, -7.317, -13.709], [-0.464, -4.045, -13.463], [-0.173, -7.256, -12.506], [-3.095, -4.456, -12.474], [-4.415, -1.014, -12.479], [-1.434, -1.112, -12.439], [-3.17, -9.783, -12.533], [-4.624, -8.449, -11.818], [-1.588, -8.568, -11.829], [-3.008, -2.349, -11.738], [-5.929, -2.067, -11.698], [-3.038, -5.779, -10.836], [-4.504, -12.167, -10.752], [-0.035, -6.202, -10.742], [-1.527, -12.292, -10.676], [-4.559, -3.838, -9.913], [-3.072, -9.984, -10.09], [-4.616, -8.939, -10.053], [-6.048, -2.802, -10.041], [-1.517, -8.969, -10.053], [-1.475, -3.81, -9.884], [-3.021, -2.838, -9.938], [-0.017, -9.981, -9.802], [-1.534, -5.739, -9.623], [-4.569, -5.76, -9.66], [-6.055, -11.889, -9.61], [-3.025, -11.873, -9.544], [-6.056, -1.457, -8.767], [-1.555, -7.594, -8.827], [-4.537, -7.577, -8.824], [-3.045, -1.469, -8.747], [-3.032, -5.523, -8.14], [-6.078, -5.538, -8.148], [-4.538, -11.645, -8.125], [-1.54, -11.648, -8.113], [-3.038, -7.377, -7.418], [-0.002, -7.374, -7.408], [-4.559, -1.257, -7.383], [-1.513, -1.252, -7.383], [-3.039, -9.319, -7.172], [-4.556, -3.196, -7.114], [-1.519, -3.188, -7.107], [0.0, -9.297, -7.102], [-0.0, -4.206, -6.83], [-3.036, -4.205, -6.816], [-4.559, -10.311, -6.82], [-1.518, -10.308, -6.816], [-4.555, -7.038, -6.259], [-3.038, -0.901, -6.24], [-1.522, -7.042, -6.258], [0.002, -0.891, -6.242], [-4.556, -10.748, -5.035], [-3.038, -4.633, -5.03], [-1.521, -10.747, -5.033], [-0.0, -4.63, -5.037], [-4.557, -7.505, -4.484], [-3.038, -1.377, -4.484], [-1.519, -7.505, -4.484], [0.0, -1.377, -4.484], [-4.557, -2.371, -4.196], [-3.038, -8.498, -4.196], [-1.519, -2.371, -4.196], [0.0, -8.498, -4.196], [-4.557, -4.28, -3.866], [-3.038, -10.408, -3.866], [-1.519, -4.28, -3.866], [0.0, -10.408, -3.866], [-4.557, -6.171, -3.178], [-3.038, -0.043, -3.178], [-1.519, -6.171, -3.178], [0.0, -0.043, -3.178], [-4.557, -10.242, -2.462], [-3.038, -4.115, -2.462], [-1.519, -10.242, -2.462], [0.0, -4.115, -2.462], [-4.557, -12.133, -1.775], [-3.038, -6.005, -1.775], [-1.519, -12.133, -1.775], [0.0, -6.005, -1.775], [-4.557, -1.787, -1.445], [-3.038, -7.915, -1.445], [-1.519, -1.787, -1.445], [0.0, -7.915, -1.445], [-4.557, -8.908, -1.156], [-3.038, -2.78, -1.156], [-1.519, -8.908, -1.156], [0.0, -2.78, -1.156], [-4.557, -5.652, -0.616], [-3.038, -11.78, -0.616], [-1.519, -5.652, -0.616], [0.0, -11.78, -0.616], [-4.557, -9.376, 0.616], [-3.038, -3.248, 0.616], [-1.519, -9.376, 0.616], [0.0, -3.248, 0.616], [-4.557, -6.119, 1.156], [-3.038, -12.247, 1.156], [-1.519, -6.119, 1.156], [0.0, -12.247, 1.156], [-4.557, -0.985, 1.445], [-3.038, -7.113, 1.445], [-1.519, -0.985, 1.445], [0.0, -7.113, 1.445], [-4.557, -2.894, 1.775], [-3.038, -9.022, 1.775], [-1.519, -2.894, 1.775], [0.0, -9.022, 1.775], [-4.557, -4.785, 2.462], [-3.038, -10.913, 2.462], [-1.519, -4.785, 2.462], [0.0, -10.913, 2.462], [-4.557, -8.857, 3.178], [-3.038, -2.729, 3.178], [-1.519, -8.857, 3.178], [0.0, -2.729, 3.178], [-4.557, -10.747, 3.866], [-3.038, -4.619, 3.866], [-1.519, -10.747, 3.866], [0.0, -4.619, 3.866], [-4.557, -0.401, 4.196], [-3.038, -6.529, 4.196], [-1.519, -0.401, 4.196], [0.0, -6.529, 4.196], [-4.557, -7.522, 4.484], [-3.038, -1.394, 4.484], [-1.519, -7.522, 4.484], [0.0, -1.394, 4.484], [-4.547, -4.322, 5.048], [-3.045, -10.378, 5.013], [-1.525, -4.269, 5.025], [-0.001, -10.376, 5.008], [-4.56, -7.921, 6.263], [-3.032, -1.884, 6.241], [-1.524, -7.976, 6.243], [-0.032, -1.896, 6.248], [-1.522, -4.674, 6.796], [-0.017, -10.84, 6.788], [-3.067, -10.84, 6.799], [-4.54, -4.802, 6.821], [-1.544, -11.819, 7.024], [-4.58, -11.848, 7.015], [-0.034, -5.691, 7.166], [-2.988, -5.688, 7.294], [-4.562, -1.457, 7.379], [-3.052, -7.681, 7.441], [-1.567, -1.426, 7.437], [-6.073, -7.665, 7.456], [-4.518, -3.393, 8.046], [-6.053, -9.544, 8.093], [-3.089, -9.536, 8.102], [-1.576, -3.429, 8.229], [-1.532, -7.577, 8.738], [-0.083, -1.286, 8.734], [-3.097, -1.305, 8.766], [-4.571, -7.401, 8.856], [-5.995, -3.198, 9.212], [-1.561, -9.404, 9.547], [-4.569, -9.371, 9.54], [-1.668, -5.95, 9.832], [-3.159, -3.053, 9.647], [-1.575, -11.284, 9.849], [-4.526, -11.289, 9.869], [-6.097, -4.919, 9.941], [-6.084, 0.019, 10.251], [-3.212, -4.828, 10.383], [-4.752, -6.163, 10.488], [-3.033, -0.151, 10.512], [-6.1, -9.049, 10.659], [-4.812, -2.566, 10.577], [-3.074, -9.052, 10.709], [-1.996, -2.226, 11.015], [-1.604, -6.743, 11.634], [-0.055, -2.243, 12.019], [-0.193, -8.111, 12.36], [-2.922, -5.594, 12.651], [-3.124, -8.842, 12.603], [0.153, -11.764, 12.794], [-2.869, -2.392, 12.844], [-5.712, -5.286, 13.293], [-4.39, -7.167, 14.378], [-1.486, -3.896, 14.325], [-1.646, -10.445, 13.897], [-3.808, -0.332, 13.754], [-4.854, -3.116, 14.137], [-4.638, -9.996, 14.192], [-1.143, -1.079, 14.406], [-1.274, -6.787, 14.703], [-5.822, -5.325, 16.206], [-3.04, -2.335, 15.968], [-5.842, -11.685, 15.883], [-2.813, -8.732, 15.808], [-6.016, -2.401, 16.277], [-2.836, -11.642, 15.947], [-5.96, -8.636, 15.908], [-2.895, -5.405, 16.093], [-1.456, -3.78, 17.86], [-4.423, -0.801, 17.804], [-1.291, -10.182, 17.618], [-4.304, -7.212, 17.513], [-1.43, -0.81, 17.696], [-4.385, -10.159, 17.628], [-1.318, -7.172, 17.612], [-4.386, -3.783, 17.922], [-2.907, -5.645, 19.286], [-5.986, -2.276, 19.564], [-2.891, -11.521, 19.498], [-5.854, -8.55, 19.382], [-2.92, -2.259, 19.583], [-5.945, -11.517, 19.493], [-2.854, -8.566, 19.348], [-5.95, -5.547, 19.29], [-4.405, -4.092, 20.916], [-1.424, -0.683, 21.336], [-4.384, -9.911, 21.226], [-1.317, -7.045, 21.132], [-4.5, -0.654, 21.244], [-1.406, -9.935, 21.14], [-4.396, -7.049, 21.221], [-1.456, -4.071, 20.943], [-5.918, -5.331, 22.79], [-3.016, -2.496, 22.68], [-5.974, -11.335, 22.892], [-2.778, -8.476, 22.973], [-5.997, -2.434, 22.745], [-2.888, -11.555, 23.042], [-5.793, -8.376, 23.087], [-2.868, -5.478, 22.75]]}}], "notes_on_the_results": {"notes": ["in cell 1 one or more of the contact's atoms have at least four O neighbours, as in their oxide, which the mixed layer's thickness can miss; the barrier is that of this reacted interface", "at electron barriers under 0.31 eV the Fermi level is inside r²SCAN's own conduction band, whose electrons may hold the barrier up", "in its cell the two crystals have mixed, so the interface isn't abrupt: the barrier there is that of the mixed layer found, and not of the contact's own crystal and face, and the interface energy includes the heat of that reaction, as far as this thin cell and short search let it go", "the search could add or remove atoms at the chemical potentials given, as if from a reservoir, and the interface energy includes what that gained; had the two crystals been their only source, with pure elements left over, the same cells would give 1.28 J/m², or less if those elements reacted in turn", "the valence edge is the highest level on the k-mesh, without spin–orbit coupling, so the gap and the hole barrier may be a little over this method's converged values"]}, "run_times": ["structure search with the learned potential PET-MAD, 2 runs (168 to 236 atoms): 741 to 1,297 s each on 16 vCPUs (AMD EPYC).", "r²SCAN relaxation (236 atoms): 748 s on 16 vCPUs (Intel Xeon).", "r²SCAN single point (236 atoms): 1,433 s on 16 vCPUs (Intel Xeon)."]}